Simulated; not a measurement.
{"formula": "YIr2", "space_group": "Fd-3m", "property": "surface energy and work function", "of": {"face": "(1 0 0)", "termination": "half a plane of Ir, with Y at 0.94 Å beneath it as cut"}, "method": {"name": "r²SCAN on a slab", "program": "dft", "known_error": "In our r²SCAN tests, work functions were 0.2 eV too low on average and up to 0.7 (37 faces of 16 crystals), and five elements' mean surface energies within 21% of measurement; compounds' are untested."}, "notes": ["The surface stress is rough: in our test on one face of a metal, it went from 0.8 to 1.9 N/m with the mesh and the thickness.", "The cut leaves half of one plane on each side, and a face that ends in a whole plane can have very different values.", "The cut breaks 35.2 Y–Ir (3.13 Å), 14.1 Ir–Ir (2.67 Å) and 7.0 Y–Y (3.26 Å) bonds per nm², for the two new faces together.", "The slab is bare and stoichiometric. A learned potential (PET-OMat) chose its cut and starting positions, from which r²SCAN relaxed it. A reconstruction may have been missed, and no other thickness was tried.", "The values leave out spin–orbit coupling."], "caution": "The crystal's structure or ground state is in some doubt; see the notes after the results.", "structure": {"origin_choice": 2, "cell": {"a": 7.539}, "sites": [["Y", "8a", 0.125, 0.125, 0.125], ["Ir", "16d", 0.5, 0.5, 0.5]], "relaxed_in": "r²SCAN", "starting_structure": "a measured one from the Crystallography Open Database", "slab": {"atoms": 48, "thickness_A": 15.1, "surface_cell": {"a": 5.33, "b": 10.66, "gamma": 90.0}}}, "values": {"surface_energy_J_per_m2": 2.16, "work_function_eV": 3.94, "tensile_surface_stress_averaged_over_directions_N_per_m": 2.6, "outer_atoms_move_out_from_slab_middle_A": {"Ir": -0.2}}, "ground_state": {"method": "r²SCAN", "program": "dft", "energy_above_hull_meV_per_atom": 0, "magnetic_order": "none"}, "notes_on_the_results": {"notes": ["Another cut of this face gives 2.21 J/m², as the mean of its two sides.", "Another cut of this face gives 2.11 J/m².", "The remaining notes are on the crystal's structure and ground state.", "Spin–orbit coupling takes the ground state's density of states at the Fermi level from 0.52 to 0.73 per eV per atom. So large a change may come from a sharp peak, and is then unreliable."]}, "run_times": {"this_property": ["The learned potential PET-OMat, first guess at the structure, which DFT may not use (6 atoms): 11 s on 4 vCPUs (Intel Xeon).", "The learned potential PET-OMat, screening and relaxations of candidate slabs, 4 runs (at most 112 atoms): from 33 s (1 face) to 2.3 min (7 faces) on 16 vCPUs, summing to 4.0 min.", "r²SCAN relaxation in a fixed cell, 4 runs (cell with vacuum): from 32 s (24 atoms, 49 k-points, 6 steps) to 92 s (48 atoms, 28 k-points, 5 steps) on 16 vCPUs, summing to 3.5 min.", "r²SCAN relaxation in a fixed cell, 2 runs (cell with vacuum, 6 steps): 2.4 min (30 atoms, 35 k-points) and 2.8 min (24 atoms, 49 k-points) on 4 vCPUs (Intel Xeon 6975P-C).", "r²SCAN relaxation in a fixed cell (48 atoms, 25 k-points, cell with vacuum, 6 steps): 5 s on one H100 GPU.", "r²SCAN single point, 3 runs (cell with vacuum): from 29 s (24 atoms, 121 k-points) to 2.1 min (48 atoms, 66 k-points) on 16 vCPUs (Intel Xeon), summing to 4.1 min.", "r²SCAN single point, 10 runs: from 39 s (6 atoms, 1,815 k-points) to 8.2 min (48 atoms, 66 k-points, cell with vacuum) on 4 vCPUs, summing to 34 min.", "Together these used 5.7 vCPU-hours and 5 s of an H100.", "These runs were for 7 cuts of its faces together."]}}